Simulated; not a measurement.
{"formula": "MnPd8As2", "space_group": "Cm", "property": "magnetic ground state among collinear orders", "method": {"name": "r²SCAN", "program": "dft", "known_error": "On metals of V to Ni other than oxides and halides in our tests, it told rightly whether a magnet has a net moment or is an antiferromagnet in 82 of 96, made strong magnets' net moments 14% too large on average, and gave moments to 13 of 22 that have no magnetic order. Its competing phases and elements may have used any of our builds. Put on one zero, their energies agreed within 0.13 meV per atom in nine of ten, but about one magnetic run in fifty ended in another state."}, "notes": ["The moments are spins alone, and a site's is that within a sphere whose radius is about 0.4 of its atom's shortest bond.", "A label such as Pd2 counts that element's sites, in the structure's order.", "Plain r²SCAN's moments in the antiferromagnetic metals that we tested were about right where the measured ones are large, but 1 to 2 μB too high where those are about 2 μB or less. Plain r²SCAN also gives moments, small or large, to many metals that have no magnetic order."], "caution": "Some of these results are doubtful; see the notes after them.", "structure": {"cell": {"a": 6.852, "b": 12.757, "c": 4.829, "beta": 126.29}, "sites": [["Mn", "2a", 0, 0, 0], ["Pd", "2a", 0.3792, 0, 0.6906], ["Pd", "2a", 0.5879, 0, 0.3799], ["Pd", "4b", 0.2519, 0.3098, 0.7739], ["Pd", "4b", 0.2655, 0.1723, 0.247], ["Pd", "4b", 0.4777, 0.3833, 0.478], ["As", "4b", 0.0356, 0.3402, 0.047]], "relaxed_in": "r²SCAN", "starting_structure": "a calculated one from the Alexandria database"}, "values": {"magnetic_order": "antiferromagnetic", "kind_of_order_is_decided_in_this_method": false, "net_moment_μB_per_formula_unit": 0.0, "site_moments_μB": {"Mn": [4.24, -4.24], "Pd2": [0.04, -0.04], "Pd3": [0.04, -0.04], "Pd4": [0.05, -0.05]}, "list_of_orders": [{"order": "the ground state's order (spins opposed in all of the Mn–Mn pairs at 4.83 Å, none at 5.58 Å and half at 7.24 Å)", "energy_meV_per_magnetic_atom": -1.2}, {"order": "parallel spins", "energy_meV_per_magnetic_atom": 0}, {"order": "spins opposed in none of the Mn–Mn pairs at 4.83 Å, none at 5.58 Å and all at 7.24 Å", "energy_meV_per_magnetic_atom": 0.7}, {"order": "spins opposed in all of the Mn–Mn pairs at 4.83 Å, all at 5.58 Å and none at 7.24 Å", "energy_meV_per_magnetic_atom": 1.8}]}, "ground_state": {"method": "r²SCAN", "program": "dft", "energy_above_hull_meV_per_atom": 66}, "notes_on_the_results": {"notes": ["By their coarse meshes of k-points, the list's energies can be several meV off.", "The magnetic order is undecided, since the lowest states are too close to rank with confidence. One of them has a net moment of 4.6 μB per formula unit, and the values are for another. Spins are opposed in all of the Mn–Mn pairs at 4.83 Å and in none at 5.58 Å. The spins form alternating (1 1 −1) layers, 4.5 Å apart.", "This is the lowest state found from six collinear starts. The list's distances and energies, per Mn, are from rougher runs with fewer k-points, on the structure relaxed from parallel spins. With the full k-points, and relaxed only where that promised a gain, this state lies 3.7 meV per Mn below parallel spins. Relaxing this order promised next to no gain, so its structure is the one to which the parallel start relaxed. The list leaves out further states, from +4.6 up."]}}